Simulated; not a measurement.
{"series": "A free film of monoclinic (P2₁/c) HfO2 with (-111) faces, 6 layers of cations thick, at its crystal's own lattice, bare, doped with 1 × (2 Y for Hf and 1 O vacancy) in the cell", "what_changes": "the cell, in which a larger one dilutes the dopants", "about": "These values are gathered from the members' own records, and the series may have further members that aren't given here. A pair of members is compared in the methods that have both. The methods disagree on it if two put it in opposite orders, each by more than any stated margin, and it's otherwise too close to tell if one is within that margin. Signs are counted likewise. A percentage is null where the mean size is within the margin. Agreement between methods doesn't show that they're right.", "quantities": [{"quantity": "the segregation energy from the middle to the top layer, in eV for each atom of the first-named dopant", "methods_and_checks": ["Single points, in VASP unless another code is named, on r²SCAN+rVV10 structures that the learned potential PET-MAD searched, at 0 K with static nuclei. One-shot HSE06 is HSE06's energy and levels on r²SCAN+rVV10's orbitals, without self-consistency. Each member is in the lowest form that was found to keep its phase and its dopants' depth, and their sites in those needn't be alike. r²SCAN+rVV10's segregation energies, against 4 estimated from annealed surfaces (Y in ZrO2 and Al2O3, Ca in MgO and Mg in Al2O3): 143% off on average (our mark is 50%), and 3 are too large in size; 4 of 4 have the right sign. This missed our marks. Their trends across dopants, and the solution energies, are unchecked. A search with twice the effort, from another seed, found a lower form, by over 0.05 eV a cell, in 3 of 35 of the dopants' depths that keep their phase. The largest gain was 1.05 eV a cell, or 70% of their mean solution energy."], "members": [{"member": "1×1", "note": "Its record lists doubts. With the dopants in the second layer, the O vacancy has ended at or partly at the top face, so the values there include its own segregation.", "r²SCAN+rVV10": -1.236, "r²SCAN": -1.195, "PBEsol": -1.124, "LDA": -1.164, "one-shot HSE06": -1.155}, {"member": "2×1", "note": "Its record lists doubts. With the dopants in the second layer, the O vacancy has ended at or partly at the top face, so the values there include its own segregation.", "r²SCAN+rVV10": -1.35, "r²SCAN": -1.267, "PBEsol": -1.187, "LDA": -1.263, "one-shot HSE06": -1.192}], "agreement": {"margin": 0.03, "all methods": {"on_each_member's_sign": {"agree": 2, "disagree": 0}, "on_each_pair's_order": {"agree": 1, "disagree": 0}}, "r²SCAN against r²SCAN+rVV10": {"on_each_member's_sign": {"agree": 2, "disagree": 0}, "on_each_pair's_order": {"agree": 1, "disagree": 0}, "mean_difference": 0.062, "mean_absolute_difference_as_percent_of_the_mean_size": 4.8, "mean_absolute_difference_in_changes_between_members_as_percent_of_their_mean_size": 36.8}, "PBEsol against r²SCAN+rVV10": {"on_each_member's_sign": {"agree": 2, "disagree": 0}, "on_each_pair's_order": {"agree": 1, "disagree": 0}, "mean_difference": 0.137, "mean_absolute_difference_as_percent_of_the_mean_size": 10.6, "mean_absolute_difference_in_changes_between_members_as_percent_of_their_mean_size": 44.7}, "LDA against r²SCAN+rVV10": {"on_each_member's_sign": {"agree": 2, "disagree": 0}, "on_each_pair's_order": {"agree": 1, "disagree": 0}, "mean_difference": 0.0795, "mean_absolute_difference_as_percent_of_the_mean_size": 6.1, "mean_absolute_difference_in_changes_between_members_as_percent_of_their_mean_size": 13.2}, "one-shot HSE06 against r²SCAN+rVV10": {"on_each_member's_sign": {"agree": 2, "disagree": 0}, "on_each_pair's_order": {"agree": 1, "disagree": 0}, "mean_difference": 0.12, "mean_absolute_difference_as_percent_of_the_mean_size": 9.2, "mean_absolute_difference_in_changes_between_members_as_percent_of_their_mean_size": 67.5}}}, {"quantity": "the segregation energy from the middle to the second layer, in eV for each atom of the first-named dopant", "methods_and_checks": ["Single points, in VASP unless another code is named, on r²SCAN+rVV10 structures that the learned potential PET-MAD searched, at 0 K with static nuclei. One-shot HSE06 is HSE06's energy and levels on r²SCAN+rVV10's orbitals, without self-consistency. Each member is in the lowest form that was found to keep its phase and its dopants' depth, and their sites in those needn't be alike. r²SCAN+rVV10's segregation energies, against 4 estimated from annealed surfaces (Y in ZrO2 and Al2O3, Ca in MgO and Mg in Al2O3): 143% off on average (our mark is 50%), and 3 are too large in size; 4 of 4 have the right sign. This missed our marks. Their trends across dopants, and the solution energies, are unchecked. A search with twice the effort, from another seed, found a lower form, by over 0.05 eV a cell, in 3 of 35 of the dopants' depths that keep their phase. The largest gain was 1.05 eV a cell, or 70% of their mean solution energy."], "members": [{"member": "1×1", "note": "Its record lists doubts. With the dopants in the second layer, the O vacancy has ended at or partly at the top face, so the values there include its own segregation.", "r²SCAN+rVV10": -0.535, "r²SCAN": -0.509, "PBEsol": -0.505, "LDA": -0.572, "one-shot HSE06": -0.512}, {"member": "2×1", "note": "Its record lists doubts. With the dopants in the second layer, the O vacancy has ended at or partly at the top face, so the values there include its own segregation.", "r²SCAN+rVV10": -0.313, "r²SCAN": -0.259, "PBEsol": -0.251, "LDA": -0.304, "one-shot HSE06": -0.242}], "agreement": {"margin": 0.03, "all methods": {"on_each_member's_sign": {"agree": 2, "disagree": 0}, "on_each_pair's_order": {"agree": 1, "disagree": 0}}, "r²SCAN against r²SCAN+rVV10": {"on_each_member's_sign": {"agree": 2, "disagree": 0}, "on_each_pair's_order": {"agree": 1, "disagree": 0}, "mean_difference": 0.04, "mean_absolute_difference_as_percent_of_the_mean_size": 9.4, "mean_absolute_difference_in_changes_between_members_as_percent_of_their_mean_size": 12.6}, "PBEsol against r²SCAN+rVV10": {"on_each_member's_sign": {"agree": 2, "disagree": 0}, "on_each_pair's_order": {"agree": 1, "disagree": 0}, "mean_difference": 0.046, "mean_absolute_difference_as_percent_of_the_mean_size": 10.8, "mean_absolute_difference_in_changes_between_members_as_percent_of_their_mean_size": 14.4}, "LDA against r²SCAN+rVV10": {"on_each_member's_sign": {"agree": 2, "disagree": 0}, "on_each_pair's_order": {"agree": 1, "disagree": 0}, "mean_difference": -0.014, "mean_absolute_difference_as_percent_of_the_mean_size": 5.4, "mean_absolute_difference_in_changes_between_members_as_percent_of_their_mean_size": 20.7}, "one-shot HSE06 against r²SCAN+rVV10": {"on_each_member's_sign": {"agree": 2, "disagree": 0}, "on_each_pair's_order": {"agree": 1, "disagree": 0}, "mean_difference": 0.047, "mean_absolute_difference_as_percent_of_the_mean_size": 11.1, "mean_absolute_difference_in_changes_between_members_as_percent_of_their_mean_size": 21.6}}}, {"quantity": "the segregation energy from the second to the top layer, in eV for each atom of the first-named dopant", "methods_and_checks": ["Single points, in VASP unless another code is named, on r²SCAN+rVV10 structures that the learned potential PET-MAD searched, at 0 K with static nuclei. One-shot HSE06 is HSE06's energy and levels on r²SCAN+rVV10's orbitals, without self-consistency. Each member is in the lowest form that was found to keep its phase and its dopants' depth, and their sites in those needn't be alike. r²SCAN+rVV10's segregation energies, against 4 estimated from annealed surfaces (Y in ZrO2 and Al2O3, Ca in MgO and Mg in Al2O3): 143% off on average (our mark is 50%), and 3 are too large in size; 4 of 4 have the right sign. This missed our marks. Their trends across dopants, and the solution energies, are unchecked. A search with twice the effort, from another seed, found a lower form, by over 0.05 eV a cell, in 3 of 35 of the dopants' depths that keep their phase. The largest gain was 1.05 eV a cell, or 70% of their mean solution energy."], "members": [{"member": "1×1", "note": "Its record lists doubts. With the dopants in the second layer, the O vacancy has ended at or partly at the top face, so the values there include its own segregation.", "r²SCAN+rVV10": -0.7, "r²SCAN": -0.686, "PBEsol": -0.619, "LDA": -0.593, "one-shot HSE06": -0.643}, {"member": "2×1", "note": "Its record lists doubts. With the dopants in the second layer, the O vacancy has ended at or partly at the top face, so the values there include its own segregation.", "r²SCAN+rVV10": -1.037, "r²SCAN": -1.008, "PBEsol": -0.936, "LDA": -0.959, "one-shot HSE06": -0.95}], "agreement": {"margin": 0.03, "all methods": {"on_each_member's_sign": {"agree": 2, "disagree": 0}, "on_each_pair's_order": {"agree": 1, "disagree": 0}}, "r²SCAN against r²SCAN+rVV10": {"on_each_member's_sign": {"agree": 2, "disagree": 0}, "on_each_pair's_order": {"agree": 1, "disagree": 0}, "mean_difference": 0.0215, "mean_absolute_difference_as_percent_of_the_mean_size": 2.5, "mean_absolute_difference_in_changes_between_members_as_percent_of_their_mean_size": 4.5}, "PBEsol against r²SCAN+rVV10": {"on_each_member's_sign": {"agree": 2, "disagree": 0}, "on_each_pair's_order": {"agree": 1, "disagree": 0}, "mean_difference": 0.091, "mean_absolute_difference_as_percent_of_the_mean_size": 10.5, "mean_absolute_difference_in_changes_between_members_as_percent_of_their_mean_size": 5.9}, "LDA against r²SCAN+rVV10": {"on_each_member's_sign": {"agree": 2, "disagree": 0}, "on_each_pair's_order": {"agree": 1, "disagree": 0}, "mean_difference": 0.0925, "mean_absolute_difference_as_percent_of_the_mean_size": 10.7, "mean_absolute_difference_in_changes_between_members_as_percent_of_their_mean_size": 8.6}, "one-shot HSE06 against r²SCAN+rVV10": {"on_each_member's_sign": {"agree": 2, "disagree": 0}, "on_each_pair's_order": {"agree": 1, "disagree": 0}, "mean_difference": 0.072, "mean_absolute_difference_as_percent_of_the_mean_size": 8.3, "mean_absolute_difference_in_changes_between_members_as_percent_of_their_mean_size": 8.9}}}, {"quantity": "the solution energy in the middle, against the dopants' and the host's own compounds, in eV for each atom of the first-named dopant", "methods_and_checks": ["Single points, in VASP unless another code is named, on r²SCAN+rVV10 structures that the learned potential PET-MAD searched, at 0 K with static nuclei. One-shot HSE06 is HSE06's energy and levels on r²SCAN+rVV10's orbitals, without self-consistency. Each member is in the lowest form that was found to keep its phase and its dopants' depth, and their sites in those needn't be alike. r²SCAN+rVV10's segregation energies, against 4 estimated from annealed surfaces (Y in ZrO2 and Al2O3, Ca in MgO and Mg in Al2O3): 143% off on average (our mark is 50%), and 3 are too large in size; 4 of 4 have the right sign. This missed our marks. Their trends across dopants, and the solution energies, are unchecked. A search with twice the effort, from another seed, found a lower form, by over 0.05 eV a cell, in 3 of 35 of the dopants' depths that keep their phase. The largest gain was 1.05 eV a cell, or 70% of their mean solution energy."], "members": [{"member": "1×1", "note": "Its record lists doubts. With the dopants in the second layer, the O vacancy has ended at or partly at the top face, so the values there include its own segregation.", "r²SCAN+rVV10": 0.818, "r²SCAN": 0.823, "PBEsol": 0.768, "LDA": 0.73, "one-shot HSE06": 0.789}, {"member": "2×1", "note": "Its record lists doubts. With the dopants in the second layer, the O vacancy has ended at or partly at the top face, so the values there include its own segregation.", "r²SCAN+rVV10": 0.867, "r²SCAN": 0.838, "PBEsol": 0.765, "LDA": 0.744, "one-shot HSE06": 0.773}], "agreement": {"margin": 0.03, "all methods": {"on_each_member's_sign": {"agree": 2, "disagree": 0}, "on_each_pair's_order": {"agree": 0, "disagree": 0, "too_close_to_tell": 1}}, "r²SCAN against r²SCAN+rVV10": {"on_each_member's_sign": {"agree": 2, "disagree": 0}, "on_each_pair's_order": {"agree": 0, "disagree": 0, "too_close_to_tell": 1}, "mean_difference": -0.012, "mean_absolute_difference_as_percent_of_the_mean_size": 2.0, "mean_absolute_difference_in_changes_between_members_as_percent_of_their_mean_size": 69.4}, "PBEsol against r²SCAN+rVV10": {"on_each_member's_sign": {"agree": 2, "disagree": 0}, "on_each_pair's_order": {"agree": 0, "disagree": 0, "too_close_to_tell": 1}, "mean_difference": -0.076, "mean_absolute_difference_as_percent_of_the_mean_size": 9.0, "mean_absolute_difference_in_changes_between_members_as_percent_of_their_mean_size": 106.1}, "LDA against r²SCAN+rVV10": {"on_each_member's_sign": {"agree": 2, "disagree": 0}, "on_each_pair's_order": {"agree": 0, "disagree": 0, "too_close_to_tell": 1}, "mean_difference": -0.105, "mean_absolute_difference_as_percent_of_the_mean_size": 12.5, "mean_absolute_difference_in_changes_between_members_as_percent_of_their_mean_size": 71.4}, "one-shot HSE06 against r²SCAN+rVV10": {"on_each_member's_sign": {"agree": 2, "disagree": 0}, "on_each_pair's_order": {"agree": 0, "disagree": 0, "too_close_to_tell": 1}, "mean_difference": -0.0615, "mean_absolute_difference_as_percent_of_the_mean_size": 7.3, "mean_absolute_difference_in_changes_between_members_as_percent_of_their_mean_size": 132.7}}}, {"quantity": "the solution energy in the top layer, against the dopants' and the host's own compounds, in eV for each atom of the first-named dopant", "methods_and_checks": ["Single points, in VASP unless another code is named, on r²SCAN+rVV10 structures that the learned potential PET-MAD searched, at 0 K with static nuclei. One-shot HSE06 is HSE06's energy and levels on r²SCAN+rVV10's orbitals, without self-consistency. Each member is in the lowest form that was found to keep its phase and its dopants' depth, and their sites in those needn't be alike. r²SCAN+rVV10's segregation energies, against 4 estimated from annealed surfaces (Y in ZrO2 and Al2O3, Ca in MgO and Mg in Al2O3): 143% off on average (our mark is 50%), and 3 are too large in size; 4 of 4 have the right sign. This missed our marks. Their trends across dopants, and the solution energies, are unchecked. A search with twice the effort, from another seed, found a lower form, by over 0.05 eV a cell, in 3 of 35 of the dopants' depths that keep their phase. The largest gain was 1.05 eV a cell, or 70% of their mean solution energy."], "members": [{"member": "1×1", "note": "Its record lists doubts. With the dopants in the second layer, the O vacancy has ended at or partly at the top face, so the values there include its own segregation.", "r²SCAN+rVV10": -0.417, "r²SCAN": -0.373, "PBEsol": -0.356, "LDA": -0.434, "one-shot HSE06": -0.366}, {"member": "2×1", "note": "Its record lists doubts. With the dopants in the second layer, the O vacancy has ended at or partly at the top face, so the values there include its own segregation.", "r²SCAN+rVV10": -0.483, "r²SCAN": -0.429, "PBEsol": -0.421, "LDA": -0.519, "one-shot HSE06": -0.419}], "agreement": {"margin": 0.03, "all methods": {"on_each_member's_sign": {"agree": 2, "disagree": 0}, "on_each_pair's_order": {"agree": 1, "disagree": 0}}, "r²SCAN against r²SCAN+rVV10": {"on_each_member's_sign": {"agree": 2, "disagree": 0}, "on_each_pair's_order": {"agree": 1, "disagree": 0}, "mean_difference": 0.049, "mean_absolute_difference_as_percent_of_the_mean_size": 10.9, "mean_absolute_difference_in_changes_between_members_as_percent_of_their_mean_size": 15.2}, "PBEsol against r²SCAN+rVV10": {"on_each_member's_sign": {"agree": 2, "disagree": 0}, "on_each_pair's_order": {"agree": 1, "disagree": 0}, "mean_difference": 0.0615, "mean_absolute_difference_as_percent_of_the_mean_size": 13.7, "mean_absolute_difference_in_changes_between_members_as_percent_of_their_mean_size": 1.5}, "LDA against r²SCAN+rVV10": {"on_each_member's_sign": {"agree": 2, "disagree": 0}, "on_each_pair's_order": {"agree": 1, "disagree": 0}, "mean_difference": -0.0265, "mean_absolute_difference_as_percent_of_the_mean_size": 5.9, "mean_absolute_difference_in_changes_between_members_as_percent_of_their_mean_size": 28.8}, "one-shot HSE06 against r²SCAN+rVV10": {"on_each_member's_sign": {"agree": 2, "disagree": 0}, "on_each_pair's_order": {"agree": 1, "disagree": 0}, "mean_difference": 0.0575, "mean_absolute_difference_as_percent_of_the_mean_size": 12.8, "mean_absolute_difference_in_changes_between_members_as_percent_of_their_mean_size": 19.7}}}, {"quantity": "the change in the top's vacuum level over the bottom's, with the dopants in the top layer, in eV", "methods_and_checks": ["Single points, in VASP unless another code is named, on r²SCAN+rVV10 structures that the learned potential PET-MAD searched, at 0 K with static nuclei. One-shot HSE06 is HSE06's energy and levels on r²SCAN+rVV10's orbitals, without self-consistency. Each member is in the lowest form that was found to keep its phase and its dopants' depth, and their sites in those needn't be alike. It hasn't been checked against measurements. A search with twice the effort, from another seed, found a lower form, by over 0.05 eV a cell, in 3 of 35 of the dopants' depths that keep their phase. The largest gain was 1.05 eV a cell, or 70% of their mean solution energy. A doped film often has several nearly tied forms, and which is lowest can change the vacuum's step by 1 eV, or as much as its whole size."], "members": [{"member": "1×1", "note": "Its record lists doubts. With the dopants in the second layer, the O vacancy has ended at or partly at the top face, so the values there include its own segregation.", "r²SCAN+rVV10": -1.14, "r²SCAN": -1.14, "PBEsol": -1.09, "LDA": -1.1}, {"member": "2×1", "note": "Its record lists doubts. With the dopants in the second layer, the O vacancy has ended at or partly at the top face, so the values there include its own segregation.", "r²SCAN+rVV10": -0.54, "r²SCAN": -0.54, "PBEsol": -0.52, "LDA": -0.52}], "agreement": {"margin": 0.05, "all methods": {"on_each_member's_sign": {"agree": 2, "disagree": 0}, "on_each_pair's_order": {"agree": 1, "disagree": 0}}, "r²SCAN against r²SCAN+rVV10": {"on_each_member's_sign": {"agree": 2, "disagree": 0}, "on_each_pair's_order": {"agree": 1, "disagree": 0}, "mean_difference": 0.0, "mean_absolute_difference_as_percent_of_the_mean_size": 0.0, "mean_absolute_difference_in_changes_between_members_as_percent_of_their_mean_size": 0.0}, "PBEsol against r²SCAN+rVV10": {"on_each_member's_sign": {"agree": 2, "disagree": 0}, "on_each_pair's_order": {"agree": 1, "disagree": 0}, "mean_difference": 0.035, "mean_absolute_difference_as_percent_of_the_mean_size": 4.2, "mean_absolute_difference_in_changes_between_members_as_percent_of_their_mean_size": 5.0}, "LDA against r²SCAN+rVV10": {"on_each_member's_sign": {"agree": 2, "disagree": 0}, "on_each_pair's_order": {"agree": 1, "disagree": 0}, "mean_difference": 0.03, "mean_absolute_difference_as_percent_of_the_mean_size": 3.6, "mean_absolute_difference_in_changes_between_members_as_percent_of_their_mean_size": 3.3}}}]}